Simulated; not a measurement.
{"formula": "Zn3O(SO4)2", "space_group": "P2_1/m", "property": "point defect", "of": {"defect": "F on O's site", "site": ["O", "2e", 0.1301, 0.25, 0.008]}, "method": {"name": "r²SCAN supercell at one k-point, searched from several starting structures in PBEsol, corrected for its size, and set against HSE06's band edges", "program": "VASP 6.6.1, with our DFT code for the band edges and the permittivity, and pydefect 0.10.1 for the correction"}, "notes": ["The remaining notes are on the crystal's structure and ground state.", "The gap in r²SCAN is typically 20 to 30% too narrow, by our tests."], "caution": "Some of these results are doubtful; see the notes after them.", "structure": {"cell": {"a": 7.397, "b": 6.651, "c": 7.934, "beta": 117.83}, "sites": [["Zn", "2a", 0, 0, 0], ["Zn", "2e", 0.1662, 0.25, 0.7778], ["Zn", "2e", 0.3743, 0.25, 0.2572], ["S", "2e", 0.5556, 0.25, 0.7143], ["S", "2e", 0.8489, 0.25, 0.3], ["O", "2e", 0.1301, 0.25, 0.008], ["O", "2e", 0.3983, 0.25, 0.5135], ["O", "2e", 0.4529, 0.25, 0.8351], ["O", "2e", 0.6333, 0.25, 0.2556], ["O", "2e", 0.9775, 0.25, 0.506], ["O", "4f", 0.1085, 0.5698, 0.7869], ["O", "4f", 0.3108, 0.5703, 0.2422]], "relaxed_in": "r²SCAN", "starting_structure": "a measured one from the Crystallography Open Database"}, "values": {"host_band_gap_eV": 5.62, "stable_charges": [1, -1], "transition_levels": [{"charges": "+1/-1", "above_valence_band_eV": 4.23, "below_conduction_band_eV": 1.39}], "formation_energy_with_fermi_level_at_valence_band_top_eV": {"+1": -1.91, "-1": 6.55}, "formation_energy_with_fermi_level_in_mid_gap_eV": 0.9, "growth_for_these_energies": {"favours_the_defect": "most", "chemical_potentials_from_elements_at_0_K_eV": {"F": -3.18, "O": -1.86}, "in_equilibrium_with": ["the phases into which the crystal would decompose, in its place", "solid ZnO from the Materials Project", "solid ZnSO₄ (structure by analogy)", "solid ZnF₂ from the Materials Project", "solid ZnS from the Materials Project"]}}, "ground_state": {"method": "r²SCAN", "program": "our DFT code", "energy_above_hull_meV_per_atom": 6, "magnetic_order": "none"}, "notes_on_the_results": {"notes": ["Charges from +1 to −1 were calculated, in a supercell of 84 atoms whose images lie 9.9 Å apart. There, at one mean-value k-point, away from Γ, VASP relaxed 14 defect structures with PBEsol, and then, with r²SCAN, the best at each charge that the defect held. A relaxation stops, often at its first step in the second functional, once it is predicted to gain under 4 meV more in the first or 8 meV in the second, and that gain is counted. One that runs out of steps may have up to 50 meV left. The size correction (after Kumagai and Oba) uses a static permittivity of 7.2 to 14.0 by axis. Of three sites it is on the one that is lowest at a charge of +1, by 0.56 and 0.75 eV in PBEsol. Its other charges were started only there, and on another site its levels may differ. Of the seven sites that O has, only three were calculated.", "Aligned by the mean electrostatic potential, HSE06's valence-band top lies 0.96 eV below r²SCAN's, and its conduction-band bottom 0.51 eV above r²SCAN's, whose gap is 4.15 eV with the supercell's settings. Unless it is said below, a deep level stays put while those edges move, so its depth changes by that edge's shift.", "The level (+1/−1) takes more than one electron at once (negative U), and there the charge 0 lies 0.38 eV higher with its electron self-trapped (and its self-interaction taken out).", "At a charge of +1, it has 4 Zn at 2.02 to 2.21 Å, where O had 4 Zn at 1.91 to 1.97 Å. At a charge of −1, it has 3 Zn at 1.96 to 2.10 Å, where O had 4 Zn at 1.91 to 1.97 Å (of which 1 Zn is now 3.27 Å away), and lies 1.5 Å off the site, and one O atom has moved 1.1 Å away from the defect's site.", "These energies put the crystal 6 meV per atom above its competing phases of other formulas, which is within the functional's error, so it is taken as level with them, which narrows the chemical potentials' range or fixes them.", "The following capture's numbers are only for information, and aren't settled, since one of its two states is never stable. At a charge of 0 the defect can capture a hole from the valence-band top, which frees 4.61 eV. The atoms then move, by 8.9 amu^½ Å in mass-weighted distance, and give 2.72 eV to phonons, so the emission peaks at 1.89 eV. Of that relaxation, 0.46 eV is the correction for the cell's size, mostly for the ions' polarisation beyond it. The motion and its forces are only those within the cell. By the forces that set off that motion, the phonons' mean energy is 46 meV, and so the Huang–Rhys factor is 59. That makes the band 0.83 eV wide at half its height in the cold, and 0.99 eV at 300 K. The two states' parabolas cross 0.33 eV up, which is the classical barrier to capture without light. Any error in HSE06's gap passes into these energies. This capture is at the level (+1/0), 4.61 eV above the valence-band top and 1.01 eV below the conduction-band bottom. That isn't among the levels above, since the state at a charge of 0 misses being stable by 0.38 eV where it comes nearest. In that state the electron traps itself. It is shared by two Zn, which close from 3.29 to 2.66 Å and hold 38% and 16% of its orbital.", "At a charge of −1 at least one starting structure didn't settle, or rearranged the whole cell, and is left out.", "With the Fermi level at the valence-band top, the formation energy is 2.70 eV at a charge of 0. By these runs that charge is never stable.", "F₂ and O₂ are taken as no richer than at 1000 K and 1 bar, and all else is at 0 K. With the Fermi level less than 1.91 eV above the valence-band top its energy is below zero, so it would form until it had pushed the Fermi level back.", "Only the nearest neighbours are listed, so longer bonds may be left out. HSE06 often makes so wide a gap too narrow, by a few tenths of an eV or, in the widest, by over 2 eV, so levels may lie further from one edge or both than is given, and one just inside the true gap may be missed. The edges' error also passes into the formation energies of charged states, and of those with a shallow or localised carrier."], "on_the_method": {"known_error": "Twenty donors' levels were 0.15 eV from measured ones on average, but the seven deeper than 0.1 eV were 0.4 off and the worst 1.4; formation energies were 0.5 eV off for Schottky and Frenkel pairs, nearly all in halides, and a like calculation of neutral oxygen vacancies was 0.8 eV off."}}, "run_times": {"this_property": ["Our DFT code, r²SCAN single point (28 atoms, 36 k-points): 11 s on 4 vCPUs (AMD EPYC).", "Our DFT code, HSE06 single point (28 atoms, 20 k-points): 59 s on 16 vCPUs (AMD EPYC).", "Our DFT code, r²SCAN single point with band energies (28 atoms, 64 k-points, bands at 4 k-points): 9 s on 16 vCPUs (AMD EPYC).", "Our DFT code, r²SCAN DFPT Γ-point phonons, permittivity and Born charges with their ground state (28 atoms, 36 k-points, further k-points of its own for the field's response): 91 s on 16 vCPUs (AMD EPYC).", "pydefect, finite-size charge corrections, 20 runs: 2 to 5 s each on 4 vCPUs (AMD EPYC), summing to 51 s.", "Its runs, timed or not, include those on the perfect crystal, and any on an element, but not those behind its hull of competing phases."]}}